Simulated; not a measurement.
{"formula": "YbV2O6", "space_group": "C2/m", "property": "relaxed structure and formation energy", "method": {"name": "r²SCAN+U (U = 1 eV on V)", "program": "dft", "known_error": "On oxides and halides with a U in our tests, it missed measured formation enthalpies by 0.03 eV per atom and volumes by 1% on average."}, "notes": ["A learned potential took the relaxation's first steps, and DFT finished it. No distortion of lower symmetry was looked for, except any that an order of spins or orbitals brings, so the crystal may be unstable against one.", "The hull is built from a list of measured and predicted phases of these elements, in the same method. Most of those were relaxed by a learned potential and then loosely by DFT, which in a few left the potential's cell as it was.", "The energies of the metals with a U, and of O₂, F₂ and Cl₂, each have a shift that is fitted to measured formation enthalpies.", "The states at the Fermi level are averaged over about 0.1 eV.", "A label such as O1 counts that element's sites, in the structure's order.", "The formation energy is relative to fcc Yb, V's fitted energy and O₂'s fitted energy.", "r²SCAN binds trivalent Yb too weakly, by about 0.6 eV for each Yb atom beyond its usual error, and divalent YbCl₂ by 0.4, in our tests against measurement. It also puts Yb's filled 4f levels too high, which narrows the gap of a compound of divalent Yb or closes it.", "r²SCAN+U can choose the wrong magnetic order, or give one to a crystal that really has none."], "caution": "Some of these results are doubtful; see the notes after them.", "values": {"formation_energy_eV_per_atom": -2.76, "energy_above_hull_meV_per_atom": 60, "band_gap_eV": 0.0, "states_at_fermi_level_per_eV_per_atom": 0.42, "unenhanced_sommerfeld_coefficient_mJ_per_K2_per_mol_of_atoms": 0.99, "density_g_per_cm3": 5.77, "volume_Å3_per_atom": 11.87, "magnetic_order": "antiferromagnetic", "kind_of_order_is_decided_in_this_method": true, "net_moment_μB_per_formula_unit": 0.0, "dimensions_of_bonding": 3, "is_polar": false, "nearest_neighbours_Å": {"V–O": 1.7, "Yb–O": 2.25}, "neighbours": {"Yb": "6 O (2 at 2.25 and 4 at 2.28 Å) [YbO₆ octahedron, angles 75 to 105°]", "V": "6 O at 1.70 to 2.24 Å [VO₆ octahedron, uneven bonds, angles 75 to 104°]", "O1": "2 V at 1.70 and 2.24 Å and 1 Yb at 2.25 Å", "O2": "3 V (2 at 1.87 and 1 at 2.10 Å)", "O3": "1 V at 1.74 Å and 2 Yb at 2.28 Å"}, "shortest_distances_of_other_pairs_Å": {"V–V": 3.1, "Yb–V": 3.52, "Yb–Yb": 3.61}, "lowest_mixture_of_other_formulas": [{"formula": "YbVO4", "space_group": "I4_1/amd", "share_of_atoms": 0.667, "formation_energy_eV_per_atom": -2.997, "structure_is_from": "the Materials Project"}, {"formula": "VO2", "space_group": "P2_1/c", "share_of_atoms": 0.333, "formation_energy_eV_per_atom": -2.465, "structure_is_from": "our own calculations"}], "energy_above_that_mixture_meV_per_atom": 60}, "structure": {"cell": {"a": 9.407, "b": 3.61, "c": 6.946, "beta": 115.1}, "sites": [["Yb", "2a", 0, 0, 0], ["V", "4i", 0.181, 0, 0.6264], ["O", "4i", 0.0259, 0, 0.6919], ["O", "4i", 0.2962, 0, 0.426], ["O", "4i", 0.3393, 0, 0.8762]], "relaxed_in": "r²SCAN+U (U = 1 eV on V)", "before_relaxation": {"source": "a calculated one from the Alexandria database", "space_group": "C2/m", "cell": {"a": 9.48, "b": 3.654, "c": 7.109, "beta": 114.05}, "sites": [["Yb", "2a", 0, 0, 0], ["V", "4i", 0.1851, 0, 0.6334], ["O", "4i", 0.0278, 0, 0.6928], ["O", "4i", 0.3014, 0, 0.4334], ["O", "4i", 0.3361, 0, 0.8701]]}}, "notes_on_the_results": {"notes": ["One structure of this formula that might lie lower, YbV₂O₆ (structure by analogy, space group Pnma, with 36 atoms in its primitive cell), went uncalculated, so the energy above the hull may be too low.", "Through its 6 O, Yb shares edges with 2 Yb, and corners with 8 V. Through its 6 O, V shares edges with 3 V, and corners with 4 Yb and 2 V (V–O–V 149°).", "Another structure of this formula, one built by analogy with a form of CaV₂O₆, in space group C2/m too but 18% larger in volume, lies 5 meV per atom below the crystal. That structure has a formation energy of −2.765 eV per atom and 14.0 Å³ per atom, and is listed with 9 atoms in its primitive cell. On its own mesh of k-points, that structure's gap is 0.1 eV in r²SCAN+U (a full calculation may find another magnetic order, and a gap that differs by about 1 eV).", "Occupations of the d shells' natural orbitals, out of 1 for each spin, with U = 1 eV on V: V, majority 0.54, 0.37, 0.34, 0.28, 0.27 and minority 0.35, 0.33, 0.25 × 2, 0.19.", "The electrons with a U may settle in several states, and this is the lowest that a search found in this cell.", "Its bands and formation energy have no values with spin–orbit coupling, since the further runs for that didn't find the crystal's magnetic state again. Those runs have no gap, with the coupling or without it.", "The crystal comes out as a metal with its U, which suits insulators: a U favours moments, and an order of charges or orbitals that would open a gap can be missed."]}, "run_times": {"relaxation_and_ground_state": ["The learned potential PET-OMat, first guess at the structure, which DFT may not use (9 atoms): 11 s on 4 vCPUs (Intel Xeon).", "r²SCAN+U single point, 12 runs: from 49 s (9 atoms, 192 k-points, light settings) to 14 min (9 atoms, 216 k-points, spin-polarised, light settings) on 4 vCPUs (Intel Xeon), summing to 96 min.", "r²SCAN+U single point, 13 runs (spin-polarised): from 3.1 min (18 atoms, 108 k-points, light settings) to 11 min (9 atoms, 960 k-points) on 16 vCPUs (Intel Xeon), summing to 80 min.", "r²SCAN+U single point, 2 runs (18 atoms, 480 k-points, spin-polarised): 13 to 15 min each on 32 vCPUs (Intel Xeon).", "r²SCAN+U search for the lowest filling of the orbitals, 2 runs (spin-polarised, light settings): 2.4 min (9 atoms, 30 k-points) and 4.0 min (18 atoms, 12 k-points) on 4 vCPUs (Intel Xeon).", "r²SCAN+U relaxation, with its SCF unconverged, 4 runs (spin-polarised): from 2.3 min (9 atoms, 400 k-points) to 8.0 min (18 atoms, 480 k-points) on 16 vCPUs (Intel Xeon), summing to 21 min.", "r²SCAN+U relaxation, 2 runs (9 atoms, 400 k-points): 70 s (8 steps) and 12 min (spin-polarised, 9 steps) on 16 vCPUs (Intel Xeon).", "r²SCAN+U relaxation, 3 runs (18 atoms, spin-polarised): from 11 min (200 k-points, 6 steps) to 36 min (480 k-points, 7 steps) on 32 vCPUs (Intel Xeon), summing to 71 min.", "r²SCAN+U single point, with its SCF unconverged, 2 runs (18 atoms, 480 k-points, spin-polarised): 6.6 to 7.2 min each on 16 vCPUs (Intel Xeon).", "r²SCAN+U single point with band energies, with its SCF unconverged, 2 runs (18 atoms, 480 k-points, bands at 311 k-points, spin-polarised): 7.7 to 15 min each on 16 vCPUs (Intel Xeon).", "r²SCAN+U single point with band energies (18 atoms, 480 k-points, bands at 311 k-points, spin-polarised): 5.9 min on 32 vCPUs (AMD EPYC).", "r²SCAN+U single point with density of states (18 atoms, 96 k-points, 768-point k-mesh for the density of states, spin-polarised): 6.1 min on 16 vCPUs (Intel Xeon).", "r²SCAN+U+SOC single point with density of states (18 atoms, 96 k-points, 768-point k-mesh for the density of states): 48 min on 16 vCPUs (Intel Xeon).", "Together these used 117 vCPU-hours."]}}